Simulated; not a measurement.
{"formula": "Ti3P", "space_group": "P4_2/n", "property": "surface energy and work function", "of": {"face": "(0 0 1)", "termination": "Ti (out of TiP), with P (out of TiP) at 0.34 Å and Ti at 1.22 Å beneath it as cut"}, "method": {"name": "r²SCAN on a slab", "program": "dft", "known_error": "In our r²SCAN tests on four faces of Fe and Ni, work functions were 0.25 to 1.0 eV too low, and Fe's mean surface energy matched measurement; other magnets' are untested."}, "notes": ["The slab was started in the crystal's magnetic order, and no other was tried at the face.", "The surface stress is rough: in our test on one face of a metal, it went from 0.8 to 1.9 N/m with the mesh and the thickness.", "The moments are sizes, for each element's outermost atoms, however deep those lie. Each is within a sphere whose radius is about 0.4 of its atom's shortest bond, so a change in that bond at the face changes the value by that alone.", "The cut isn't flat, but goes round some atoms.", "The cut breaks 36.5 Ti–Ti (2.77 to 3.14 Å) and 16.2 Ti–P (2.48 to 2.60 Å) bonds per nm², for the two new faces together.", "The slab is bare and stoichiometric. A learned potential (PET-OMat) chose its cut and starting positions, from which r²SCAN relaxed it. A reconstruction may have been missed, and no other thickness was tried."], "caution": "The crystal's structure or ground state is in some doubt; see the notes after the results.", "values": {"surface_energy_J_per_m2": 2.15, "work_function_eV": 3.87, "tensile_surface_stress_averaged_over_directions_N_per_m": 1.0, "outer_atoms_move_out_from_slab_middle_A": {"Ti": -0.26}, "moment_within_spheres_of_topmost_atoms_μB": {"Ti": 0.5}, "their_moment_within_spheres_in_the_crystal_μB": {"Ti": 0.07}}, "structure": {"origin_choice": 2, "cell": {"a": 9.935, "c": 4.981}, "sites": [["Ti", "8g", 0.0338, 0.5695, 0.2393], ["Ti", "8g", 0.1103, 0.2211, 0.0317], ["Ti", "8g", 0.1425, 0.6665, 0.7141], ["P", "8g", 0.0437, 0.2082, 0.5367]], "relaxed_in": "r²SCAN", "starting_structure": "a calculated one from the Materials Project", "slab": {"atoms": 96, "thickness_A": 14.9, "surface_cell": {"a": 9.94, "b": 9.94, "gamma": 90.0}}}, "ground_state": {"method": "r²SCAN", "program": "dft", "energy_above_hull_meV_per_atom": 0, "magnetic_order": "antiferromagnetic"}, "notes_on_the_results": {"notes": ["Another cut of this face gives 2.27 J/m².", "The remaining notes are on the crystal's structure and ground state.", "Only some starts reach its moments, and DFT often gives such a metal moments that the real one lacks, so this one's may not be real."]}, "run_times": {"this_property": ["The learned potential PET-OMat, first guess at the structure, which DFT may not use (32 atoms): 12 s on 4 vCPUs (AMD EPYC).", "The learned potential PET-OMat, screening and relaxations of candidate slabs, 4 runs: from 56 s (at most 96 atoms, 1 face) to 3.1 min (at most 136 atoms, 4 faces) on 16 vCPUs (AMD EPYC), summing to 7.5 min.", "r²SCAN relaxation in a fixed cell (64 atoms, 24 k-points, spin-polarised, cell with vacuum, 5 steps): 11 s on one H100 GPU.", "r²SCAN relaxation in a fixed cell, 3 runs (spin-polarised, cell with vacuum): from 5.2 min (64 atoms, 32 k-points, 5 steps) to 14 min (96 atoms, 16 k-points, 6 steps) on 16 vCPUs (AMD EPYC), summing to 25 min.", "r²SCAN single point, 5 runs (spin-polarised): from 91 s (32 atoms, 440 k-points) to 13 min (96 atoms, 36 k-points, cell with vacuum) on 16 vCPUs (AMD EPYC), summing to 28 min.", "r²SCAN single point, 2 runs (spin-polarised): 9 s (32 atoms, 504 k-points) and 16 s (96 atoms, 36 k-points, cell with vacuum) on one H100 GPU.", "Together these used 16 vCPU-hours and 37 s of an H100.", "These runs were for 4 cuts of its faces together."]}}